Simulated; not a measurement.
{"material": "amorphous Si₆₁B₂₇Al₁₂ oxynitride with 29% N", "family": "silicate glasses and oxynitrides", "design": {"base": "Si", "second": "B", "second_percent": 27, "third": "Al", "third_percent": 12, "fourth": null, "fourth_percent": 0, "nitrogen": 29}, "nominal_atomic_percent": {"Al": 4.66, "B": 10.48, "N": 17.74, "O": 43.44, "Si": 23.68}, "method": "One cell of this glass, which learned potentials quenched from the melt and DFT then relaxed. One cell's values scatter about the glass's. Springs kept the hot anions from pairing. So fast a quench leaves more disorder than a real glass has, and the composition may really crystallise or unmix. VASP then calculated the cells in r²SCAN+rVV10 at one k-point, without spin. A cell counts as relaxed if no force is over 0.15 eV/Å. A learned potential proposes how the ions follow a strain or a field, and directions in which it slides are pinned. That can leave one cell's modulus a fifth too high. The moduli are Voigt's averages, an upper bound. Neighbours are counted within 1.32 times the cation's usual distance to its three nearest anions, and their means are over the cations. The mean bond length averages each kind of bond's median. The formation energy is from the elements' crystals and molecules, whose runs had their own cutoff and k-meshes, with no correction. The electrons' responses are plain r²SCAN's. The spectrum is of independent electrons on a finer mesh, with the empty bands raised by HSE06's shift. Tauc's line is fitted where α is 30,000 to 200,000 per cm, and no gap is given where it ends well below the cells' lowest transitions. The index is at 633 nm, from ε∞ in a finite field, with that spectrum's dispersion.", "check_against_measurements": {"summary": "Against measurements on dense films and bulk glasses of oxides and oxynitrides, this method's mean error, and its root-mean-square error in a change, were: density 1% low and 5% (45 cases); Young's modulus 18% low and 21% (29 cases); index 1% high and 3% (34 cases); dielectric constant κ 3% low and 37% (76 cases); Tauc gap 13% low and 23% (31 cases, and 1 with no value). Over amorphous materials of all sorts, they were 1% high and 2% for 50 bond lengths, and 1% high and 13% for 53 coordination numbers. No formation energy or thermal conductivity was compared.", "properties": {"density": {"bar": "met", "least_change_taken_as_resolved": "12%"}, "Young's modulus": {"bar": "missed, with an error in a change of 21% (23% among films), against a bar of 11% and 64% for predicting no change", "least_change_taken_as_resolved": "26%"}, "refractive index": {"bar": "missed, with an error in a change of 4.1% among films, against a bar of 3.5% and 19% for predicting no change", "least_change_taken_as_resolved": "7%"}, "dielectric constant κ": {"bar": "missed, with an error in a change of 37% (45% among films), against a bar of 15% and 90% for predicting no change", "least_change_taken_as_resolved": "57%"}, "Tauc gap": {"bar": "missed, with an error in a change of 23%, against a bar of 9% and 39% for predicting no change", "least_change_taken_as_resolved": "26%"}, "mean bond length": {"bar": "missed, with an error in a change of 2.7% among films, against a bar of 2% and 22% for predicting no change", "least_change_taken_as_resolved": "4%"}, "mean coordination number": {"bar": "missed, with an error in a change of 13% (15% among films), against a bar of 10% and 69% for predicting no change", "least_change_taken_as_resolved": "17%"}}}, "atoms_in_the_cell": {"Al": 5, "B": 11, "N": 18, "O": 45, "Si": 24}, "density_g_per_cm3": 2.364, "youngs_modulus_gpa": 85.738, "mean_coordination": 3.7, "mean_bond_length_angstrom": 1.625, "formation_energy_ev_per_atom": -2.268, "static_dielectric_constant": 4.725, "refractive_index": 1.613, "tauc_gap_ev": 6.025, "bulk_modulus_gpa": 60.01, "shear_modulus_gpa": 33.972, "electronic_dielectric_constant": 2.558, "hse06_gap_between_levels_at_gamma_ev": 4.92, "failures": [], "structure_from_the_learned_potential": {"cubic_cell_side_angstrom": 11.0, "positions_angstrom": {"Al": [[9.357, 8.543, 9.763], [5.261, 8.966, 6.048], [0.351, 1.028, 1.366], [0.104, 3.738, 3.512], [9.606, 6.145, 6.293]], "B": [[5.154, 5.708, 5.761], [6.858, 9.494, 10.341], [10.63, 3.8, 1.318], [9.408, 3.453, 5.737], [10.817, 0.408, 9.478], [8.43, 3.115, 3.502], [3.184, 5.879, 7.464], [2.243, 1.367, 5.626], [7.858, 8.391, 7.073], [4.67, 10.766, 10.623], [4.781, 8.635, 0.761]], "N": [[0.603, 8.981, 6.817], [10.834, 3.191, 8.484], [9.465, 3.726, 4.334], [3.435, 1.985, 5.05], [4.117, 6.012, 6.423], [10.613, 9.96, 9.638], [10.629, 0.535, 8.01], [0.028, 7.625, 9.79], [2.145, 6.879, 7.774], [9.059, 4.437, 6.685], [7.476, 4.058, 2.94], [3.735, 0.368, 0.59], [0.129, 2.713, 2.029], [5.514, 2.666, 1.395], [1.636, 10.971, 2.374], [0.303, 1.264, 10.465], [8.125, 7.23, 6.303], [5.521, 9.624, 10.969]], "O": [[1.729, 9.306, 0.4], [8.14, 10.313, 3.159], [4.631, 3.871, 3.7], [6.275, 5.564, 5.113], [3.839, 4.971, 10.864], [1.904, 0.125, 5.176], [4.774, 0.284, 9.35], [1.478, 2.032, 6.547], [8.212, 0.03, 5.653], [6.672, 9.033, 7.17], [8.2, 6.589, 3.62], [10.892, 6.741, 5.294], [3.028, 2.465, 2.327], [1.452, 5.482, 9.911], [9.021, 8.936, 7.898], [6.491, 2.08, 9.838], [8.731, 4.996, 9.395], [7.397, 0.843, 0.968], [3.295, 4.736, 8.256], [10.162, 4.91, 2.215], [9.589, 8.969, 4.995], [3.595, 8.943, 6.614], [3.853, 8.998, 1.718], [10.678, 3.952, 10.971], [9.865, 2.208, 6.13], [4.889, 7.354, 0.353], [9.859, 0.152, 1.462], [1.052, 8.923, 4.13], [7.792, 8.506, 10.511], [6.342, 5.357, 10.322], [5.518, 5.397, 1.843], [7.947, 3.432, 0.337], [5.378, 10.761, 5.539], [8.445, 1.801, 3.159], [6.64, 1.09, 7.49], [6.053, 8.101, 4.734], [10.545, 0.148, 4.162], [7.269, 10.541, 9.526], [2.151, 3.089, 10.064], [8.258, 5.911, 0.987], [2.171, 9.285, 8.895], [6.248, 1.858, 5.001], [1.745, 3.948, 4.112], [10.596, 5.873, 7.915], [4.784, 0.671, 3.056]], "Si": [[8.486, 0.537, 2.122], [2.761, 4.55, 9.766], [8.522, 5.401, 2.529], [6.788, 0.666, 5.973], [10.494, 9.843, 7.813], [9.121, 10.403, 4.446], [2.731, 10.155, 1.37], [7.181, 6.959, 4.879], [2.257, 8.565, 7.413], [0.07, 8.326, 5.274], [7.85, 4.947, 10.741], [9.718, 4.45, 8.236], [1.067, 10.549, 3.894], [4.826, 1.104, 4.598], [5.142, 5.786, 0.328], [0.523, 2.883, 10.04], [4.237, 1.545, 1.745], [0.826, 6.496, 8.845], [6.843, 2.256, 0.402], [5.794, 3.964, 2.537], [6.299, 0.722, 9.004], [1.012, 9.006, 10.026], [10.996, 1.99, 7.243], [3.127, 3.186, 3.805]]}}, "structure_relaxed_by_dft": {"cubic_cell_side_angstrom": 11.009, "positions_angstrom": {"Al": [[9.363, 8.545, 9.767], [5.262, 8.978, 6.058], [0.351, 1.016, 1.375], [0.092, 3.741, 3.526], [9.606, 6.143, 6.316]], "B": [[5.144, 5.694, 5.771], [6.845, 9.498, 10.317], [10.66, 3.779, 1.328], [9.406, 3.453, 5.755], [10.833, 0.4, 9.493], [8.416, 3.114, 3.514], [3.18, 5.889, 7.445], [2.25, 1.38, 5.631], [7.86, 8.398, 7.075], [4.666, 10.791, 10.62], [4.772, 8.638, 0.712]], "N": [[0.61, 8.987, 6.828], [10.847, 3.179, 8.499], [9.457, 3.724, 4.352], [3.44, 1.991, 5.047], [4.08, 6.047, 6.38], [10.606, 9.965, 9.652], [10.667, 0.527, 8.018], [0.028, 7.623, 9.799], [2.146, 6.89, 7.783], [9.068, 4.43, 6.712], [7.469, 4.065, 2.955], [3.734, 0.375, 0.589], [0.138, 2.701, 2.046], [5.517, 2.679, 1.387], [1.642, 10.979, 2.391], [0.316, 1.253, 10.482], [8.125, 7.227, 6.324], [5.508, 9.632, 10.94]], "O": [[1.69, 9.355, 0.403], [8.151, 10.318, 3.172], [4.625, 3.891, 3.697], [6.285, 5.56, 5.148], [3.866, 4.951, 10.841], [1.91, 0.131, 5.188], [4.784, 0.336, 9.358], [1.481, 2.041, 6.552], [8.223, 0.047, 5.66], [6.679, 9.055, 7.166], [8.205, 6.59, 3.645], [10.888, 6.741, 5.31], [3.03, 2.478, 2.329], [1.474, 5.47, 9.904], [9.035, 8.937, 7.905], [6.544, 2.101, 9.845], [8.765, 4.996, 9.428], [7.393, 0.84, 0.971], [3.302, 4.738, 8.229], [10.171, 4.895, 2.243], [9.603, 8.992, 5.03], [3.607, 8.963, 6.648], [3.838, 8.99, 1.675], [10.717, 3.94, 10.991], [9.865, 2.206, 6.155], [4.876, 7.353, 0.297], [9.86, 0.154, 1.465], [1.052, 8.927, 4.145], [7.781, 8.505, 10.486], [6.371, 5.356, 10.336], [5.521, 5.413, 1.832], [7.975, 3.437, 0.368], [5.38, 10.776, 5.54], [8.435, 1.801, 3.161], [6.646, 1.117, 7.487], [6.056, 8.105, 4.749], [10.561, 0.149, 4.172], [7.267, 10.558, 9.515], [2.171, 3.074, 10.046], [8.276, 5.916, 1.01], [2.159, 9.293, 8.915], [6.254, 1.865, 4.992], [1.737, 3.953, 4.118], [10.609, 5.869, 7.927], [4.789, 0.68, 3.051]], "Si": [[8.481, 0.535, 2.129], [2.783, 4.535, 9.743], [8.534, 5.399, 2.554], [6.794, 0.674, 5.973], [10.502, 9.848, 7.814], [9.135, 10.417, 4.458], [2.726, 10.17, 1.369], [7.181, 6.959, 4.903], [2.257, 8.575, 7.429], [0.071, 8.328, 5.291], [7.877, 4.949, 10.77], [9.736, 4.443, 8.259], [1.076, 10.554, 3.909], [4.828, 1.108, 4.594], [5.149, 5.79, 0.311], [0.542, 2.868, 10.048], [4.236, 1.557, 1.736], [0.834, 6.495, 8.856], [6.859, 2.266, 0.411], [5.793, 3.98, 2.536], [6.315, 0.752, 9.005], [0.994, 9.012, 10.041], [0.002, 1.986, 7.251], [3.125, 3.198, 3.809]]}}, "run_times": ["melt and quench on the learned potential PET-MAD-S 1.6 (with VASP's single points, to correct its pressure), 6 runs (98 to 103 atoms): 2,678 to 7,291 s each on 4 vCPUs (AMD EPYC, Intel Xeon).", "r²SCAN+rVV10 relaxation in VASP, 6 runs (98 to 103 atoms): 241 to 1,067 s each on 16 vCPUs (AMD EPYC, Intel Xeon).", "r²SCAN response to a field in VASP, 4 runs (98 to 103 atoms): 1,070 to 1,545 s each on 16 vCPUs (AMD EPYC, Intel Xeon).", "r²SCAN response to a field in VASP (again, by damped steps, as the Born charges had missed their sum rule), 2 runs (98 to 103 atoms): 1,709 to 2,466 s each on 16 vCPUs (AMD EPYC).", "r²SCAN+rVV10 force constants in VASP, 4 runs (98 to 103 atoms): 422 to 567 s each on 16 vCPUs (AMD EPYC, Intel Xeon).", "r²SCAN+rVV10 elastic constants in VASP, 6 runs (98 to 103 atoms): 643 to 1,127 s each on 16 vCPUs (AMD EPYC, Intel Xeon).", "HSE06 levels in VASP, 4 runs (98 to 103 atoms): 113 to 169 s each on 16 vCPUs (AMD EPYC, Intel Xeon).", "r²SCAN optical spectrum in VASP, 4 runs (98 to 103 atoms): 434 to 688 s each on 16 vCPUs (AMD EPYC, Intel Xeon)."]}